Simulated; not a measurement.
{"formula": "Mg6ZnIn", "space_group": "P4/mmm", "property": "Bader charges", "method": {"name": "r²SCAN, with Bader's analysis of the density", "program": "our DFT code", "known_error": "In our tests on over 100 crystals, our DFT code's and VASP's mean charges of an element differed by 0.01 e in the median, and by about 0.3 e at most, in perchlorates, where our DFT code's match a calculation with all the electrons."}, "notes": ["Sites are numbered by element in the order of the structure's list, and are given only where an element's atoms differ by 0.05 e or more.", "A Bader charge is not an oxidation state: in a salt it's usually smaller, and in an alloy it also counts how the atoms share the space.", "Our own script averages the atoms' charges, and gives any maximum of the density on a bond between two like atoms of a non-metal or metalloid to those atoms.", "Electrons between the atoms, as in an electride, count as an atom's unless the density has a maximum there."], "values": {"mean_charges_e": {"Mg": 1.0, "Zn": -2.85, "In": -3.15}, "charges_of_unlike_sites_e": {"Mg1": 0.19, "Mg2": 1.21, "Mg3": 1.15}, "mean_basin_volumes_Å3": {"Mg": 11.8, "Zn": 44.1, "In": 52.9}}, "structure": {"cell": {"a": 4.383, "c": 8.746}, "sites": [["Mg", "1a", 0, 0, 0], ["Mg", "1b", 0, 0, 0.5], ["Mg", "4i", 0, 0.5, 0.2393], ["Zn", "1c", 0.5, 0.5, 0], ["In", "1d", 0.5, 0.5, 0.5]], "relaxed_in": "r²SCAN", "starting_structure": "a calculated one from the Alexandria database"}, "ground_state": {"method": "r²SCAN", "program": "our DFT code", "energy_above_hull_meV_per_atom": 34, "magnetic_order": "none"}, "run_times": {"this_property": ["Our DFT code, r²SCAN single point with Bader charges (8 atoms, 512 k-points): 1.8 min on 4 vCPUs (Intel Xeon)."]}}